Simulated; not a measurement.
{"material": "amorphous Y₀.₉Ca₀.₁O₁.₄₅ on GaN", "family": "amorphous insulators on GaN and silicon carbide", "design": {"channel": "GaN", "host": "Y", "guest": "Ca", "share": 0.1, "nitrogen": 0}, "what": "one periodic stack of amorphous Y₀.₉Ca₀.₁O₁.₄₅ and GaN(0001), with two interfaces", "formula": "Ca4Ga120Y38H18N120O70", "method": "Quenched from the melt with the learned potential PET-MAD, and partly relaxed in r²SCAN with the channel's inner planes held. The barriers use this stack's line-up, HSE06 edges for the channel, and dielectric-dependent PBE0 edges for the vibrating glass. The channel is two mirrored halves, whose backs are capped with hydrogen and face each other across a gap.", "check_against_measurements": {"summary": "Barriers for holes were compared with 18 photoemission values from three groups, mostly of simple oxides on GaN. A change of insulator within one group's values was 0.63 eV off, against 1.03 eV for predicting no change, but among the metal oxides alone it was hardly better than predicting no change. Barriers for electrons failed the same check (1.6 eV off, no better than no change), and oxynitrides, the interface's own dipole and the other properties are unchecked.", "properties": {"barrier for holes": {"bar": "missed, with an error in a change of 0.63 eV, where 0.5 was allowed and predicting no change gives 1.03", "least_change_taken_as_resolved": "0.65 eV"}}, "failed": {"barrier for electrons": "an error in a change of 1.63 eV, against a bar of 0.50 and 1.60 for predicting no change"}}, "known_limit": "Against 12 measured cases on GaN and SiC, ten of this method's conduction edges were within about 0.8 eV, as often high as low. MgO's was about 3 eV too low, and that of an oxide of Al and Ti 1.5 eV too high. So a change in the barrier for electrons between insulators was no better than predicting none.", "caveats": ["By our own rule, a cell is partly crystallised if its cations' strongest Bragg peak is over half a perfect crystal's. Glassy ones have 0.15 to 0.4 of it, and some lie between.", "The hybrid's gaps of these glasses can miss those of real films by about 2 eV either way. Silica's is 9.9 eV against a measured 8.9 (Afanas'ev and Stesmans, 2000), and MgO's barriers on GaN are 2.3 eV for holes and 0.1 for electrons, against a measured 1.2 and 2.8 (Supardan and colleagues, 2019)."], "quench_ps": 13.8, "partly_crystallised": false, "strongest_bragg_peak_of_the_cations": 0.287, "barriers_ev": {"electrons": 1.739, "holes": 0.592}, "r2scan_gap_at_one_k_point_ev": 2.133, "largest_force_left_ev_angstrom": 0.067, "structure_from_learned_potential": {"lattice_angstrom": [[9.567, 5.524, 0.0], [-9.567, 5.524, 0.0], [0.0, 0.0, 48.276]], "sites_fractional": [["Ga", 0.9977, 0.5104, 0.5816], ["Ga", 0.1707, 0.8393, 0.5819], ["Ga", 0.0017, 0.0039, 0.5741], ["Ga", 0.1623, 0.3423, 0.5815], ["Ga", 0.3327, 0.6686, 0.5847], ["Ga", 0.3312, 0.1784, 0.5849], ["Ga", 0.5003, 0.5064, 0.5819], ["Ga", 0.6642, 0.8366, 0.5717], ["Ga", 0.4993, 0.0061, 0.5795], ["Ga", 0.6643, 0.3348, 0.5805], ["Ga", 0.8304, 0.6687, 0.5824], ["Ga", 0.8326, 0.1779, 0.584], ["N", 0.171, 0.6727, 0.5685], ["N", 0.3323, 0.0112, 0.5687], ["N", 0.1638, 0.1743, 0.5679], ["N", 0.3341, 0.5055, 0.5684], ["N", 0.496, 0.8343, 0.567], ["N", 0.4972, 0.3386, 0.5684], ["N", 0.6672, 0.6709, 0.5668], ["N", 0.8336, 0.0071, 0.5692], ["N", 0.6681, 0.1697, 0.5671], ["N", 0.8291, 0.5048, 0.5674], ["N", 0.9995, 0.8353, 0.5681], ["N", 0.9948, 0.3395, 0.5679], ["Ga", 0.1675, 0.6668, 0.5281], ["Ga", 0.3326, 0.0022, 0.5281], ["Ga", 0.1698, 0.1704, 0.527], ["Ga", 0.3339, 0.5015, 0.5281], ["Ga", 0.4956, 0.8324, 0.5264], ["Ga", 0.4994, 0.3335, 0.5281], ["Ga", 0.6666, 0.6638, 0.5263], ["Ga", 0.8343, 0.0036, 0.526], ["Ga", 0.6674, 0.1676, 0.5273], ["Ga", 0.833, 0.4999, 0.5275], ["Ga", 0.0, 0.831, 0.527], ["Ga", 0.9993, 0.3345, 0.5279], ["N", 0.0, 0.5, 0.5141], ["N", 0.1667, 0.8333, 0.5141], ["N", 0.0, 0.0, 0.5141], ["N", 0.1667, 0.3333, 0.5141], ["N", 0.3333, 0.6667, 0.5141], ["N", 0.3333, 0.1667, 0.5141], ["N", 0.5, 0.5, 0.5141], ["N", 0.6667, 0.8333, 0.5141], ["N", 0.5, 0.0, 0.5141], ["N", 0.6667, 0.3333, 0.5141], ["N", 0.8333, 0.6667, 0.5141], ["N", 0.8333, 0.1667, 0.5141], ["Ga", 0.0, 0.5, 0.4736], ["Ga", 0.1667, 0.8333, 0.4736], ["Ga", 0.0, 0.0, 0.4736], ["Ga", 0.1667, 0.3333, 0.4736], ["Ga", 0.3333, 0.6667, 0.4736], ["Ga", 0.3333, 0.1667, 0.4736], ["Ga", 0.5, 0.5, 0.4736], ["Ga", 0.6667, 0.8333, 0.4736], ["Ga", 0.5, 0.0, 0.4736], ["Ga", 0.6667, 0.3333, 0.4736], ["Ga", 0.8333, 0.6667, 0.4736], ["Ga", 0.8333, 0.1667, 0.4736], ["N", 0.1667, 0.6667, 0.4603], ["N", 0.3333, 1.0, 0.4603], ["N", 0.1667, 0.1667, 0.4603], ["N", 0.3333, 0.5, 0.4603], ["N", 0.5, 0.8333, 0.4603], ["N", 0.5, 0.3333, 0.4603], ["N", 0.6667, 0.6667, 0.4603], ["N", 0.8333, 1.0, 0.4603], ["N", 0.6667, 0.1667, 0.4603], ["N", 0.8333, 0.5, 0.4603], ["N", 0.0, 0.8333, 0.4603], ["N", 1.0, 0.3333, 0.4603], ["Ga", 0.1667, 0.6667, 0.4198], ["Ga", 0.3333, 1.0, 0.4198], ["Ga", 0.1667, 0.1667, 0.4198], ["Ga", 0.3333, 0.5, 0.4198], ["Ga", 0.5, 0.8333, 0.4198], ["Ga", 0.5, 0.3333, 0.4198], ["Ga", 0.6667, 0.6667, 0.4198], ["Ga", 0.8333, 1.0, 0.4198], ["Ga", 0.6667, 0.1667, 0.4198], ["Ga", 0.8333, 0.5, 0.4198], ["Ga", 0.0, 0.8333, 0.4198], ["Ga", 1.0, 0.3333, 0.4198], ["N", 0.0, 0.5, 0.4065], ["N", 0.1667, 0.8333, 0.4065], ["N", 0.0, 0.0, 0.4065], ["N", 0.1667, 0.3333, 0.4065], ["N", 0.3333, 0.6667, 0.4065], ["N", 0.3333, 0.1667, 0.4065], ["N", 0.5, 0.5, 0.4065], ["N", 0.6667, 0.8333, 0.4065], ["N", 0.5, 0.0, 0.4065], ["N", 0.6667, 0.3333, 0.4065], ["N", 0.8333, 0.6667, 0.4065], ["N", 0.8333, 0.1667, 0.4065], ["Ga", 0.0, 0.5, 0.366], ["Ga", 0.1667, 0.8333, 0.366], ["Ga", 0.0, 0.0, 0.366], ["Ga", 0.1667, 0.3333, 0.366], ["Ga", 0.3333, 0.6667, 0.366], ["Ga", 0.3333, 0.1667, 0.366], ["Ga", 0.5, 0.5, 0.366], ["Ga", 0.6667, 0.8333, 0.366], ["Ga", 0.5, 0.0, 0.366], ["Ga", 0.6667, 0.3333, 0.366], ["Ga", 0.8333, 0.6667, 0.366], ["Ga", 0.8333, 0.1667, 0.366], ["N", 0.1667, 0.6667, 0.3527], ["N", 0.3333, 1.0, 0.3527], ["N", 0.1667, 0.1667, 0.3527], ["N", 0.3333, 0.5, 0.3527], ["N", 0.5, 0.8333, 0.3527], ["N", 0.5, 0.3333, 0.3527], ["N", 0.6667, 0.6667, 0.3527], ["N", 0.8333, 1.0, 0.3527], ["N", 0.6667, 0.1667, 0.3527], ["N", 0.8333, 0.5, 0.3527], ["N", 0.0, 0.8333, 0.3527], ["N", 1.0, 0.3333, 0.3527], ["H", 0.3333, 1.0, 0.3316], ["H", 0.1667, 0.1667, 0.3316], ["H", 0.3333, 0.5, 0.3316], ["H", 0.5, 0.8333, 0.3316], ["H", 0.6667, 0.6667, 0.3316], ["H", 0.6667, 0.1667, 0.3316], ["H", 0.8333, 0.5, 0.3316], ["H", 0.0, 0.8333, 0.3316], ["H", 1.0, 0.3333, 0.3316], ["Ga", 0.0016, 0.4949, 0.9968], ["Ga", 0.1751, 0.8265, 0.9972], ["Ga", 0.0077, 0.9951, 0.9971], ["Ga", 0.1637, 0.3247, 0.0029], ["Ga", 0.3371, 0.6534, 0.9979], ["Ga", 0.3362, 0.1723, 0.9977], ["Ga", 0.5032, 0.4994, 0.0092], ["Ga", 0.6649, 0.8345, 0.0078], ["Ga", 0.5027, 0.9997, 0.0005], ["Ga", 0.671, 0.3298, 0.9976], ["Ga", 0.831, 0.6637, 0.9994], ["Ga", 0.8306, 0.1636, 0.999], ["N", 0.1713, 0.6582, 0.0115], ["N", 0.3355, 0.0026, 0.012], ["N", 0.1667, 0.159, 0.0139], ["N", 0.3335, 0.493, 0.0154], ["N", 0.4946, 0.8267, 0.0142], ["N", 0.5059, 0.3328, 0.013], ["N", 0.6681, 0.6687, 0.0155], ["N", 0.8381, 0.9973, 0.0122], ["N", 0.6675, 0.1657, 0.0139], ["N", 0.8358, 0.4983, 0.012], ["N", 0.004, 0.8264, 0.0118], ["N", 0.9975, 0.3298, 0.0134], ["Ga", 0.1664, 0.6652, 0.0525], ["Ga", 0.3328, 0.0, 0.0527], ["Ga", 0.1668, 0.1648, 0.0537], ["Ga", 0.3313, 0.4999, 0.0554], ["Ga", 0.4969, 0.8325, 0.0547], ["Ga", 0.5006, 0.3296, 0.0543], ["Ga", 0.6691, 0.6675, 0.0562], ["Ga", 0.8372, 0.0028, 0.0539], ["Ga", 0.6671, 0.1669, 0.0537], ["Ga", 0.8342, 0.4992, 0.0527], ["Ga", 0.0016, 0.8329, 0.0526], ["Ga", 0.999, 0.3339, 0.0535], ["N", 0.0, 0.5, 0.0671], ["N", 0.1667, 0.8333, 0.0671], ["N", 0.0, 0.0, 0.0671], ["N", 0.1667, 0.3333, 0.0671], ["N", 0.3333, 0.6667, 0.0671], ["N", 0.3333, 0.1667, 0.0671], ["N", 0.5, 0.5, 0.0671], ["N", 0.6667, 0.8333, 0.0671], ["N", 0.5, 0.0, 0.0671], ["N", 0.6667, 0.3333, 0.0671], ["N", 0.8333, 0.6667, 0.0671], ["N", 0.8333, 0.1667, 0.0671], ["Ga", 0.0, 0.5, 0.1076], ["Ga", 0.1667, 0.8333, 0.1076], ["Ga", 0.0, 0.0, 0.1076], ["Ga", 0.1667, 0.3333, 0.1076], ["Ga", 0.3333, 0.6667, 0.1076], ["Ga", 0.3333, 0.1667, 0.1076], ["Ga", 0.5, 0.5, 0.1076], ["Ga", 0.6667, 0.8333, 0.1076], ["Ga", 0.5, 0.0, 0.1076], ["Ga", 0.6667, 0.3333, 0.1076], ["Ga", 0.8333, 0.6667, 0.1076], ["Ga", 0.8333, 0.1667, 0.1076], ["N", 0.1667, 0.6667, 0.1209], ["N", 0.3333, 1.0, 0.1209], ["N", 0.1667, 0.1667, 0.1209], ["N", 0.3333, 0.5, 0.1209], ["N", 0.5, 0.8333, 0.1209], ["N", 0.5, 0.3333, 0.1209], ["N", 0.6667, 0.6667, 0.1209], ["N", 0.8333, 1.0, 0.1209], ["N", 0.6667, 0.1667, 0.1209], ["N", 0.8333, 0.5, 0.1209], ["N", 0.0, 0.8333, 0.1209], ["N", 1.0, 0.3333, 0.1209], ["Ga", 0.1667, 0.6667, 0.1614], ["Ga", 0.3333, 1.0, 0.1614], ["Ga", 0.1667, 0.1667, 0.1614], ["Ga", 0.3333, 0.5, 0.1614], ["Ga", 0.5, 0.8333, 0.1614], ["Ga", 0.5, 0.3333, 0.1614], ["Ga", 0.6667, 0.6667, 0.1614], ["Ga", 0.8333, 1.0, 0.1614], ["Ga", 0.6667, 0.1667, 0.1614], ["Ga", 0.8333, 0.5, 0.1614], ["Ga", 0.0, 0.8333, 0.1614], ["Ga", 1.0, 0.3333, 0.1614], ["N", 0.0, 0.5, 0.1747], ["N", 0.1667, 0.8333, 0.1747], ["N", 0.0, 0.0, 0.1747], ["N", 0.1667, 0.3333, 0.1747], ["N", 0.3333, 0.6667, 0.1747], ["N", 0.3333, 0.1667, 0.1747], ["N", 0.5, 0.5, 0.1747], ["N", 0.6667, 0.8333, 0.1747], ["N", 0.5, 0.0, 0.1747], ["N", 0.6667, 0.3333, 0.1747], ["N", 0.8333, 0.6667, 0.1747], ["N", 0.8333, 0.1667, 0.1747], ["Ga", 0.0, 0.5, 0.2152], ["Ga", 0.1667, 0.8333, 0.2152], ["Ga", 0.0, 0.0, 0.2152], ["Ga", 0.1667, 0.3333, 0.2152], ["Ga", 0.3333, 0.6667, 0.2152], ["Ga", 0.3333, 0.1667, 0.2152], ["Ga", 0.5, 0.5, 0.2152], ["Ga", 0.6667, 0.8333, 0.2152], ["Ga", 0.5, 0.0, 0.2152], ["Ga", 0.6667, 0.3333, 0.2152], ["Ga", 0.8333, 0.6667, 0.2152], ["Ga", 0.8333, 0.1667, 0.2152], ["N", 0.1667, 0.6667, 0.2285], ["N", 0.3333, 1.0, 0.2285], ["N", 0.1667, 0.1667, 0.2285], ["N", 0.3333, 0.5, 0.2285], ["N", 0.5, 0.8333, 0.2285], ["N", 0.5, 0.3333, 0.2285], ["N", 0.6667, 0.6667, 0.2285], ["N", 0.8333, 1.0, 0.2285], ["N", 0.6667, 0.1667, 0.2285], ["N", 0.8333, 0.5, 0.2285], ["N", 0.0, 0.8333, 0.2285], ["N", 1.0, 0.3333, 0.2285], ["H", 0.3333, 1.0, 0.2496], ["H", 0.1667, 0.1667, 0.2496], ["H", 0.3333, 0.5, 0.2496], ["H", 0.5, 0.8333, 0.2496], ["H", 0.6667, 0.6667, 0.2496], ["H", 0.6667, 0.1667, 0.2496], ["H", 0.8333, 0.5, 0.2496], ["H", 0.0, 0.8333, 0.2496], ["H", 1.0, 0.3333, 0.2496], ["O", 0.4152, 0.2234, 0.8573], ["O", 0.2042, 0.833, 0.8587], ["O", 0.8359, 0.1872, 0.6222], ["Y", 0.8326, 0.5223, 0.9374], ["Y", 0.2104, 0.9026, 0.7136], ["O", 0.6039, 0.0609, 0.8714], ["O", 0.5429, 0.9863, 0.9648], ["Y", 0.6428, 0.1476, 0.6459], ["O", 0.3978, 0.4609, 0.735], ["O", 0.2541, 0.8983, 0.7639], ["O", 0.195, 0.042, 0.8952], ["O", 0.6798, 0.0497, 0.7761], ["Y", 0.3465, 0.2485, 0.8158], ["O", 0.3454, 0.2075, 0.9601], ["O", 0.7507, 0.3732, 0.9017], ["O", 0.4515, 0.6416, 0.6769], ["O", 0.301, 0.211, 0.6205], ["O", 0.5834, 0.9411, 0.6665], ["O", 0.5237, 0.5424, 0.6196], ["Y", 0.9938, 0.0551, 0.8306], ["O", 0.0198, 0.9797, 0.9597], ["Y", 0.1579, 0.4492, 0.8192], ["Y", 0.2328, 0.8389, 0.8149], ["O", 0.7162, 0.3251, 0.677], ["O", 0.1859, 0.2739, 0.8412], ["Y", 0.6944, 0.7106, 0.8243], ["Y", 0.519, 0.2405, 0.7024], ["O", 0.0186, 0.4772, 0.8471], ["O", 0.1713, 0.8459, 0.6194], ["Ca", 0.82, 0.8299, 0.9376], ["Y", 0.7674, 0.9167, 0.7629], ["O", 0.3077, 0.6778, 0.7378], ["Y", 0.871, 0.4899, 0.8163], ["O", 0.4712, 0.4123, 0.901], ["Y", 0.8583, 0.301, 0.8705], ["O", 0.0008, 0.4602, 0.7298], ["Y", 0.5706, 0.5826, 0.7052], ["O", 0.4921, 0.0467, 0.7237], ["Y", 0.3703, 0.4242, 0.9411], ["O", 0.4602, 0.3784, 0.6725], ["O", 0.6227, 0.8529, 0.9188], ["Y", 0.4221, 0.8208, 0.9379], ["Y", 0.1105, 0.6341, 0.7625], ["O", 0.9198, 0.7222, 0.9141], ["Y", 0.9936, 0.7886, 0.8738], ["O", 0.633, 0.79, 0.7273], ["Y", 0.5945, 0.4485, 0.7712], ["O", 0.7359, 0.3758, 0.7783], ["O", 0.6219, 0.672, 0.7794], ["Y", 0.8641, 0.5309, 0.7071], ["O", 0.7658, 0.6423, 0.9639], ["O", 0.9925, 0.4855, 0.958], ["O", 0.7159, 0.3086, 0.8407], ["Ca", 0.5846, 0.7759, 0.6408], ["O", 0.1537, 0.3789, 0.6177], ["O", 0.8613, 0.8885, 0.8008], ["O", 0.4266, 0.0896, 0.6644], ["Y", 0.2204, 0.0057, 0.9387], ["Y", 0.2649, 0.2598, 0.8828], ["Y", 0.1855, 0.5573, 0.7004], ["O", 0.7741, 0.6244, 0.6773], ["O", 0.8534, 0.1717, 0.9063], ["Y", 0.6611, 0.1543, 0.9328], ["O", 0.0169, 0.7286, 0.7316], ["O", 0.8157, 0.6779, 0.6197], ["O", 0.6742, 0.323, 0.9599], ["O", 0.8092, 0.6185, 0.8494], ["Y", 0.0168, 0.3097, 0.9388], ["O", 0.6476, 0.4452, 0.7259], ["Y", 0.3414, 0.8654, 0.6459], ["O", 0.41, 0.2319, 0.77], ["Y", 0.2566, 0.1275, 0.662], ["O", 0.3896, 0.633, 0.9622], ["O", 0.8642, 0.1457, 0.8414], ["O", 0.8311, 0.1635, 0.9617], ["Y", 0.2352, 0.2447, 0.7473], ["Ca", 0.8592, 0.2827, 0.7605], ["Y", 0.9891, 0.7145, 0.6473], ["O", 0.1788, 0.3353, 0.966], ["O", 0.167, 0.0247, 0.8122], ["Y", 0.4687, 0.0649, 0.7688], ["O", 0.3617, 0.6856, 0.6229], ["Y", 0.5001, 0.8589, 0.7068], ["O", 0.6261, 0.851, 0.8399], ["Y", 0.3843, 0.0244, 0.8741], ["O", 0.6512, 0.3149, 0.6179], ["O", 0.4183, 0.0033, 0.9178], ["Y", 0.3334, 0.4603, 0.6461], ["Y", 0.9953, 0.3842, 0.644], ["O", 0.8998, 0.9164, 0.8651], ["O", 0.2905, 0.7876, 0.6889], ["O", 0.2021, 0.3679, 0.9123], ["Y", 0.6476, 0.0578, 0.8258], ["O", 0.5087, 0.9866, 0.6162], ["O", 0.1217, 0.9077, 0.6719], ["Y", 0.7267, 0.9591, 0.8808], ["O", 0.0188, 0.6999, 0.797], ["O", 0.4415, 0.0256, 0.8142], ["Ca", 0.0407, 0.8931, 0.7745], ["O", 0.2745, 0.3851, 0.7866], ["Y", 0.6218, 0.4103, 0.867], ["Y", 0.6508, 0.4706, 0.6443], ["O", 0.9866, 0.5382, 0.6185], ["O", 0.1515, 0.3859, 0.6738], ["O", 0.0197, 0.5634, 0.6739], ["O", 0.5569, 0.4602, 0.8194], ["O", 0.2783, 0.6619, 0.799], ["O", 0.2795, 0.138, 0.7114], ["Y", 0.4022, 0.6047, 0.7683], ["O", 0.0009, 0.073, 0.7543], ["O", 0.2226, 0.8314, 0.9605], ["O", 0.0083, 0.4305, 0.7895]]}, "structure_after_r2scan": {"lattice_angstrom": [[9.567, 5.524, 0.0], [-9.567, 5.524, 0.0], [0.0, 0.0, 48.276]], "sites_fractional": [["Ga", 0.9975, 0.5094, 0.5819], ["Ga", 0.1702, 0.8383, 0.5825], ["Ga", 0.002, 0.0033, 0.5745], ["Ga", 0.1619, 0.3411, 0.5817], ["Ga", 0.3325, 0.6672, 0.5848], ["Ga", 0.3303, 0.1769, 0.5853], ["Ga", 0.4997, 0.5047, 0.5823], ["Ga", 0.6636, 0.8358, 0.5721], ["Ga", 0.4985, 0.0049, 0.5796], ["Ga", 0.6638, 0.3331, 0.5808], ["Ga", 0.8299, 0.6674, 0.5827], ["Ga", 0.832, 0.1767, 0.584], ["N", 0.1707, 0.6721, 0.5686], ["N", 0.3313, 0.0099, 0.5688], ["N", 0.1639, 0.1736, 0.5679], ["N", 0.3339, 0.5044, 0.5685], ["N", 0.4956, 0.8334, 0.567], ["N", 0.4969, 0.3373, 0.5686], ["N", 0.6667, 0.6699, 0.5671], ["N", 0.8335, 0.0064, 0.569], ["N", 0.6676, 0.1685, 0.5671], ["N", 0.8287, 0.5036, 0.5675], ["N", 0.9991, 0.8343, 0.5683], ["N", 0.9948, 0.3389, 0.568], ["Ga", 0.1676, 0.6668, 0.5284], ["Ga", 0.3324, 0.0021, 0.5284], ["Ga", 0.1697, 0.1705, 0.5273], ["Ga", 0.3338, 0.5014, 0.5283], ["Ga", 0.4956, 0.8324, 0.5266], ["Ga", 0.4993, 0.3333, 0.5284], ["Ga", 0.6665, 0.6637, 0.5267], ["Ga", 0.8343, 0.0036, 0.5263], ["Ga", 0.6674, 0.1676, 0.5275], ["Ga", 0.8328, 0.4997, 0.5278], ["Ga", 0.0001, 0.8309, 0.5273], ["Ga", 0.9993, 0.3346, 0.5281], ["N", 0.0, 0.5, 0.5141], ["N", 0.1667, 0.8333, 0.5141], ["N", 0.0, 0.0, 0.5141], ["N", 0.1667, 0.3333, 0.5141], ["N", 0.3333, 0.6667, 0.5141], ["N", 0.3333, 0.1667, 0.5141], ["N", 0.5, 0.5, 0.5141], ["N", 0.6667, 0.8333, 0.5141], ["N", 0.5, 0.0, 0.5141], ["N", 0.6667, 0.3333, 0.5141], ["N", 0.8333, 0.6667, 0.5141], ["N", 0.8333, 0.1667, 0.5141], ["Ga", 0.0, 0.5, 0.4736], ["Ga", 0.1667, 0.8333, 0.4736], ["Ga", 0.0, 0.0, 0.4736], ["Ga", 0.1667, 0.3333, 0.4736], ["Ga", 0.3333, 0.6667, 0.4736], ["Ga", 0.3333, 0.1667, 0.4736], ["Ga", 0.5, 0.5, 0.4736], ["Ga", 0.6667, 0.8333, 0.4736], ["Ga", 0.5, 0.0, 0.4736], ["Ga", 0.6667, 0.3333, 0.4736], ["Ga", 0.8333, 0.6667, 0.4736], ["Ga", 0.8333, 0.1667, 0.4736], ["N", 0.1667, 0.6667, 0.4603], ["N", 0.3333, 1.0, 0.4603], ["N", 0.1667, 0.1667, 0.4603], ["N", 0.3333, 0.5, 0.4603], ["N", 0.5, 0.8333, 0.4603], ["N", 0.5, 0.3333, 0.4603], ["N", 0.6667, 0.6667, 0.4603], ["N", 0.8333, 1.0, 0.4603], ["N", 0.6667, 0.1667, 0.4603], ["N", 0.8333, 0.5, 0.4603], ["N", 0.0, 0.8333, 0.4603], ["N", 1.0, 0.3333, 0.4603], ["Ga", 0.1667, 0.6667, 0.4198], ["Ga", 0.3333, 1.0, 0.4198], ["Ga", 0.1667, 0.1667, 0.4198], ["Ga", 0.3333, 0.5, 0.4198], ["Ga", 0.5, 0.8333, 0.4198], ["Ga", 0.5, 0.3333, 0.4198], ["Ga", 0.6667, 0.6667, 0.4198], ["Ga", 0.8333, 1.0, 0.4198], ["Ga", 0.6667, 0.1667, 0.4198], ["Ga", 0.8333, 0.5, 0.4198], ["Ga", 0.0, 0.8333, 0.4198], ["Ga", 1.0, 0.3333, 0.4198], ["N", 0.0, 0.5, 0.4065], ["N", 0.1667, 0.8333, 0.4065], ["N", 0.0, 0.0, 0.4065], ["N", 0.1667, 0.3333, 0.4065], ["N", 0.3333, 0.6667, 0.4065], ["N", 0.3333, 0.1667, 0.4065], ["N", 0.5, 0.5, 0.4065], ["N", 0.6667, 0.8333, 0.4065], ["N", 0.5, 0.0, 0.4065], ["N", 0.6667, 0.3333, 0.4065], ["N", 0.8333, 0.6667, 0.4065], ["N", 0.8333, 0.1667, 0.4065], ["Ga", 0.0, 0.5, 0.366], ["Ga", 0.1667, 0.8333, 0.366], ["Ga", 0.0, 0.0, 0.366], ["Ga", 0.1667, 0.3333, 0.366], ["Ga", 0.3333, 0.6667, 0.366], ["Ga", 0.3333, 0.1667, 0.366], ["Ga", 0.5, 0.5, 0.366], ["Ga", 0.6667, 0.8333, 0.366], ["Ga", 0.5, 0.0, 0.366], ["Ga", 0.6667, 0.3333, 0.366], ["Ga", 0.8333, 0.6667, 0.366], ["Ga", 0.8333, 0.1667, 0.366], ["N", 0.1667, 0.6667, 0.3527], ["N", 0.3333, 1.0, 0.3527], ["N", 0.1667, 0.1667, 0.3527], ["N", 0.3333, 0.5, 0.3527], ["N", 0.5, 0.8333, 0.3527], ["N", 0.5, 0.3333, 0.3527], ["N", 0.6667, 0.6667, 0.3527], ["N", 0.8333, 1.0, 0.3527], ["N", 0.6667, 0.1667, 0.3527], ["N", 0.8333, 0.5, 0.3527], ["N", 0.0, 0.8333, 0.3527], ["N", 1.0, 0.3333, 0.3527], ["H", 0.3333, 1.0, 0.3316], ["H", 0.1667, 0.1667, 0.3316], ["H", 0.3333, 0.5, 0.3316], ["H", 0.5, 0.8333, 0.3316], ["H", 0.6667, 0.6667, 0.3316], ["H", 0.6667, 0.1667, 0.3316], ["H", 0.8333, 0.5, 0.3316], ["H", 0.0, 0.8333, 0.3316], ["H", 1.0, 0.3333, 0.3316], ["Ga", 0.0012, 0.4948, 0.9967], ["Ga", 0.1761, 0.8266, 0.9972], ["Ga", 0.0087, 0.9947, 0.997], ["Ga", 0.1633, 0.3249, 0.0025], ["Ga", 0.3372, 0.6537, 0.998], ["Ga", 0.3363, 0.1726, 0.9978], ["Ga", 0.5039, 0.5004, 0.0082], ["Ga", 0.6649, 0.8346, 0.0069], ["Ga", 0.5033, 0.9994, 0.0004], ["Ga", 0.6707, 0.3293, 0.9976], ["Ga", 0.8317, 0.6636, 0.9993], ["Ga", 0.8314, 0.1639, 0.9989], ["N", 0.1713, 0.658, 0.0115], ["N", 0.3363, 0.003, 0.012], ["N", 0.1669, 0.1597, 0.0138], ["N", 0.3335, 0.4927, 0.0152], ["N", 0.4949, 0.8265, 0.0142], ["N", 0.5061, 0.3335, 0.013], ["N", 0.6688, 0.6692, 0.0152], ["N", 0.8387, 0.9973, 0.0121], ["N", 0.6681, 0.1654, 0.0139], ["N", 0.8357, 0.498, 0.012], ["N", 0.0049, 0.8261, 0.0118], ["N", 0.9979, 0.3305, 0.0134], ["Ga", 0.1663, 0.6651, 0.0523], ["Ga", 0.3329, 0.0003, 0.0526], ["Ga", 0.1667, 0.165, 0.0535], ["Ga", 0.3314, 0.4997, 0.055], ["Ga", 0.4971, 0.8325, 0.0545], ["Ga", 0.5007, 0.3301, 0.054], ["Ga", 0.669, 0.6676, 0.0557], ["Ga", 0.8371, 0.0026, 0.0535], ["Ga", 0.6672, 0.167, 0.0535], ["Ga", 0.8342, 0.4992, 0.0525], ["Ga", 0.0017, 0.8327, 0.0524], ["Ga", 0.9989, 0.334, 0.0533], ["N", 0.0, 0.5, 0.0671], ["N", 0.1667, 0.8333, 0.0671], ["N", 0.0, 0.0, 0.0671], ["N", 0.1667, 0.3333, 0.0671], ["N", 0.3333, 0.6667, 0.0671], ["N", 0.3333, 0.1667, 0.0671], ["N", 0.5, 0.5, 0.0671], ["N", 0.6667, 0.8333, 0.0671], ["N", 0.5, 0.0, 0.0671], ["N", 0.6667, 0.3333, 0.0671], ["N", 0.8333, 0.6667, 0.0671], ["N", 0.8333, 0.1667, 0.0671], ["Ga", 0.0, 0.5, 0.1076], ["Ga", 0.1667, 0.8333, 0.1076], ["Ga", 0.0, 0.0, 0.1076], ["Ga", 0.1667, 0.3333, 0.1076], ["Ga", 0.3333, 0.6667, 0.1076], ["Ga", 0.3333, 0.1667, 0.1076], ["Ga", 0.5, 0.5, 0.1076], ["Ga", 0.6667, 0.8333, 0.1076], ["Ga", 0.5, 0.0, 0.1076], ["Ga", 0.6667, 0.3333, 0.1076], ["Ga", 0.8333, 0.6667, 0.1076], ["Ga", 0.8333, 0.1667, 0.1076], ["N", 0.1667, 0.6667, 0.1209], ["N", 0.3333, 1.0, 0.1209], ["N", 0.1667, 0.1667, 0.1209], ["N", 0.3333, 0.5, 0.1209], ["N", 0.5, 0.8333, 0.1209], ["N", 0.5, 0.3333, 0.1209], ["N", 0.6667, 0.6667, 0.1209], ["N", 0.8333, 1.0, 0.1209], ["N", 0.6667, 0.1667, 0.1209], ["N", 0.8333, 0.5, 0.1209], ["N", 0.0, 0.8333, 0.1209], ["N", 1.0, 0.3333, 0.1209], ["Ga", 0.1667, 0.6667, 0.1614], ["Ga", 0.3333, 1.0, 0.1614], ["Ga", 0.1667, 0.1667, 0.1614], ["Ga", 0.3333, 0.5, 0.1614], ["Ga", 0.5, 0.8333, 0.1614], ["Ga", 0.5, 0.3333, 0.1614], ["Ga", 0.6667, 0.6667, 0.1614], ["Ga", 0.8333, 1.0, 0.1614], ["Ga", 0.6667, 0.1667, 0.1614], ["Ga", 0.8333, 0.5, 0.1614], ["Ga", 0.0, 0.8333, 0.1614], ["Ga", 1.0, 0.3333, 0.1614], ["N", 0.0, 0.5, 0.1747], ["N", 0.1667, 0.8333, 0.1747], ["N", 0.0, 0.0, 0.1747], ["N", 0.1667, 0.3333, 0.1747], ["N", 0.3333, 0.6667, 0.1747], ["N", 0.3333, 0.1667, 0.1747], ["N", 0.5, 0.5, 0.1747], ["N", 0.6667, 0.8333, 0.1747], ["N", 0.5, 0.0, 0.1747], ["N", 0.6667, 0.3333, 0.1747], ["N", 0.8333, 0.6667, 0.1747], ["N", 0.8333, 0.1667, 0.1747], ["Ga", 0.0, 0.5, 0.2152], ["Ga", 0.1667, 0.8333, 0.2152], ["Ga", 0.0, 0.0, 0.2152], ["Ga", 0.1667, 0.3333, 0.2152], ["Ga", 0.3333, 0.6667, 0.2152], ["Ga", 0.3333, 0.1667, 0.2152], ["Ga", 0.5, 0.5, 0.2152], ["Ga", 0.6667, 0.8333, 0.2152], ["Ga", 0.5, 0.0, 0.2152], ["Ga", 0.6667, 0.3333, 0.2152], ["Ga", 0.8333, 0.6667, 0.2152], ["Ga", 0.8333, 0.1667, 0.2152], ["N", 0.1667, 0.6667, 0.2285], ["N", 0.3333, 1.0, 0.2285], ["N", 0.1667, 0.1667, 0.2285], ["N", 0.3333, 0.5, 0.2285], ["N", 0.5, 0.8333, 0.2285], ["N", 0.5, 0.3333, 0.2285], ["N", 0.6667, 0.6667, 0.2285], ["N", 0.8333, 1.0, 0.2285], ["N", 0.6667, 0.1667, 0.2285], ["N", 0.8333, 0.5, 0.2285], ["N", 0.0, 0.8333, 0.2285], ["N", 1.0, 0.3333, 0.2285], ["H", 0.3333, 1.0, 0.2496], ["H", 0.1667, 0.1667, 0.2496], ["H", 0.3333, 0.5, 0.2496], ["H", 0.5, 0.8333, 0.2496], ["H", 0.6667, 0.6667, 0.2496], ["H", 0.6667, 0.1667, 0.2496], ["H", 0.8333, 0.5, 0.2496], ["H", 0.0, 0.8333, 0.2496], ["H", 1.0, 0.3333, 0.2496], ["O", 0.413, 0.2198, 0.8573], ["O", 0.2034, 0.8284, 0.8592], ["O", 0.8344, 0.1828, 0.622], ["Y", 0.8289, 0.5181, 0.9369], ["Y", 0.2109, 0.8972, 0.7142], ["O", 0.6035, 0.0558, 0.8709], ["O", 0.546, 0.9853, 0.9649], ["Y", 0.6403, 0.1411, 0.6461], ["O", 0.4041, 0.4529, 0.7365], ["O", 0.2523, 0.8892, 0.7645], ["O", 0.1986, 0.0404, 0.8956], ["O", 0.6775, 0.0404, 0.776], ["Y", 0.3415, 0.2413, 0.8157], ["O", 0.344, 0.2084, 0.9603], ["O", 0.7468, 0.3674, 0.9018], ["O", 0.4464, 0.6317, 0.6775], ["O", 0.2971, 0.2065, 0.6209], ["O", 0.5788, 0.9322, 0.6662], ["O", 0.5221, 0.5363, 0.62], ["Y", 0.9899, 0.0465, 0.8307], ["O", 0.024, 0.9766, 0.9598], ["Y", 0.1489, 0.437, 0.8194], ["Y", 0.2307, 0.8278, 0.8152], ["O", 0.7129, 0.3193, 0.6766], ["O", 0.1817, 0.2658, 0.8412], ["Y", 0.6899, 0.7021, 0.8235], ["Y", 0.5163, 0.2338, 0.7025], ["O", 0.0128, 0.4707, 0.8471], ["O", 0.1705, 0.844, 0.62], ["Ca", 0.8269, 0.8294, 0.9366], ["Y", 0.7667, 0.9089, 0.7626], ["O", 0.306, 0.6674, 0.7378], ["Y", 0.8657, 0.4825, 0.8159], ["O", 0.4677, 0.4073, 0.9014], ["Y", 0.8514, 0.2934, 0.87], ["O", 0.9971, 0.451, 0.7298], ["Y", 0.5706, 0.5769, 0.7055], ["O", 0.4862, 0.0374, 0.7238], ["Y", 0.3655, 0.4205, 0.9405], ["O", 0.4586, 0.3711, 0.6727], ["O", 0.6229, 0.8511, 0.919], ["Y", 0.4248, 0.8201, 0.9378], ["Y", 0.1079, 0.6255, 0.7626], ["O", 0.9197, 0.7166, 0.9135], ["Y", 0.9907, 0.7809, 0.8731], ["O", 0.6362, 0.7869, 0.7262], ["Y", 0.5874, 0.44, 0.7706], ["O", 0.7292, 0.3672, 0.7781], ["O", 0.6186, 0.6675, 0.7788], ["Y", 0.8623, 0.5235, 0.7074], ["O", 0.7685, 0.6428, 0.9638], ["O", 0.989, 0.4837, 0.958], ["O", 0.7102, 0.304, 0.8408], ["Ca", 0.5818, 0.7642, 0.6419], ["O", 0.1525, 0.375, 0.6179], ["O", 0.8588, 0.8801, 0.8008], ["O", 0.4248, 0.0827, 0.6647], ["Y", 0.2258, 0.0058, 0.9386], ["Y", 0.262, 0.254, 0.8826], ["Y", 0.1818, 0.5514, 0.7004], ["O", 0.7726, 0.6184, 0.6775], ["O", 0.8494, 0.1665, 0.9062], ["Y", 0.6602, 0.1523, 0.9323], ["O", 0.0184, 0.7191, 0.7313], ["O", 0.8151, 0.6742, 0.62], ["O", 0.6732, 0.3207, 0.96], ["O", 0.8052, 0.6135, 0.8491], ["Y", 0.0137, 0.3089, 0.9379], ["O", 0.6469, 0.4379, 0.7256], ["Y", 0.3415, 0.859, 0.646], ["O", 0.4049, 0.2219, 0.7702], ["Y", 0.2529, 0.1173, 0.6623], ["O", 0.3922, 0.6332, 0.9626], ["O", 0.8628, 0.1406, 0.8411], ["O", 0.8327, 0.1648, 0.9617], ["Y", 0.2323, 0.2357, 0.7475], ["Ca", 0.8531, 0.2756, 0.7605], ["Y", 0.9873, 0.7097, 0.648], ["O", 0.1742, 0.3351, 0.9657], ["O", 0.1638, 0.0165, 0.8131], ["Y", 0.4666, 0.0576, 0.7692], ["O", 0.3624, 0.683, 0.6227], ["Y", 0.4972, 0.8506, 0.707], ["O", 0.6264, 0.8443, 0.84], ["Y", 0.3842, 0.0212, 0.8738], ["O", 0.6501, 0.3103, 0.618], ["O", 0.4218, 0.0037, 0.9178], ["Y", 0.3305, 0.4491, 0.6467], ["Y", 0.9933, 0.3793, 0.6442], ["O", 0.9012, 0.914, 0.8664], ["O", 0.2881, 0.7811, 0.6889], ["O", 0.1978, 0.3613, 0.9117], ["Y", 0.6456, 0.0469, 0.8253], ["O", 0.5055, 0.9851, 0.6161], ["O", 0.1179, 0.9005, 0.6728], ["Y", 0.7255, 0.9539, 0.8808], ["O", 0.017, 0.6923, 0.7972], ["O", 0.4389, 0.0143, 0.8145], ["Ca", 0.0412, 0.8869, 0.7753], ["O", 0.2667, 0.3738, 0.7865], ["Y", 0.6189, 0.4067, 0.8666], ["Y", 0.6496, 0.464, 0.645], ["O", 0.9862, 0.5344, 0.6187], ["O", 0.148, 0.3797, 0.6739], ["O", 0.0166, 0.5563, 0.6738], ["O", 0.5521, 0.4544, 0.8187], ["O", 0.2715, 0.6494, 0.7992], ["O", 0.278, 0.1318, 0.7111], ["Y", 0.3962, 0.5933, 0.769], ["O", 0.0015, 0.0623, 0.7544], ["O", 0.2282, 0.8323, 0.9609], ["O", 0.001, 0.421, 0.7895]]}, "definitions": "The barrier for holes is the channel's valence edge less the insulator's, and that for electrons is the insulator's conduction edge less the channel's. By our own rule, the glass's valence edge passes over one filled level for every 20 anions, which in oxides usually puts it 0.2 to 0.7 eV under the highest, and with nitrogen can put it further. Its conduction edge passes over up to as many empty levels that are spread over fewer than ten atoms.", "run_times": ["r²SCAN and HSE06 on the channel's crystal (4 atoms): 11 s on 16 vCPUs (Intel Xeon).", "melt, quench and vibrations of the glass with PET-MAD, 6 runs (98 atoms): 1,443 to 2,080 s each on 4 vCPUs (AMD EPYC).", "r²SCAN relaxation of the glass in the DFT code, 6 runs (98 atoms): 178 to 761 s each on 16 vCPUs (Intel Xeon).", "levels of the glass in the DFT code, once with HSE06 and twice with dielectric-dependent PBE0, 6 runs (98 atoms): 370 to 592 s each on 16 vCPUs (Intel Xeon).", "melt and quench of the insulator on the channel with PET-MAD, 10 runs (280 atoms): 638 to 1,789 s each on 16 vCPUs (AMD EPYC, Intel Xeon).", "r²SCAN relaxation of the stack in the DFT code, 10 runs (370 atoms): 399 to 943 s each on 16 vCPUs (Intel Xeon)."]}